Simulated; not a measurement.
{"formula": "Ag2Au5Zn5", "space_group": "C2/m", "property": "optical response and colour of a metal", "method": {"name": "r²SCAN", "program": "dft", "known_error": "In our tests on 21 metals, its reflectance near 633 nm missed the measured one by 4 percentage points in the median, but by 19 to 28 in copper, TiN and AuAl₂, and in an earlier test by 38 in VN."}, "notes": ["The spectrum is that of independent particles, without local fields or spin–orbit coupling. The free electrons' damping isn't calculated, but taken as 0.1 eV. The transitions between bands are smeared by 0.1 eV, and their lifetimes, which would smooth peaks and dips, are left out.", "A reflectance is a flat surface's at normal incidence, and the colour is that of its mirror reflection in daylight. They and ε are means over polarisations. The film is free-standing and has that mean ε, and the sunlight is AM1.5G. The sphere is far smaller than the wavelength, and a value for a range is a mean over photon energy.", "r²SCAN puts the filled d bands of Au too high, so any transitions from them begin too low, in a true metal by some tenths of an eV.", "The lowest plasmon is taken as the first energy at which ε₁ rises through zero with an ε₂ under 2, or under 5 if that zero is sharp."], "structure": {"cell": {"a": 11.976, "b": 3.866, "c": 9.333, "beta": 116.54}, "sites": [["Ag", "4i", 0.4197, 0, 0.7507], ["Au", "2a", 0, 0, 0], ["Au", "4i", 0.1114, 0, 0.7726], ["Au", "4i", 0.1557, 0, 0.4967], ["Zn", "2d", 0, 0.5, 0.5], ["Zn", "4i", 0.2459, 0, 0.2643], ["Zn", "4i", 0.3398, 0, 0.0012]], "relaxed_in": "r²SCAN", "starting_structure": "a calculated one from the Alexandria database"}, "values": {"unscreened_plasma_energy_of_free_electrons_eV": 7.46, "least_unscreened_plasma_energy_over_polarisations_eV": 6.81, "polarisation_of_plasmon_and_onset": "in the direction in which the crystal conducts best", "lowest_plasmon_eV": null, "interband_onset_eV": null, "reflectance_percent": {"450 nm": 70, "550 nm": 73, "633 nm": 78, "650 nm": 79}, "permittivity_at_633_nm": {"ε1": -17, "ε2": 11}, "interband_ε2": {"0.5 eV": 119, "0.75 eV": 56, "1 eV": 29, "1.25 eV": 15, "1.5 eV": 10, "2 eV": 11, "3 eV": 6.4, "5 eV": 4.1}, "plasmonic_quality_−ε1/ε2_at_633_nm": 1.5, "colour_CIELAB": {"L*": 89, "a*": 1, "b*": 4, "C*": 4}, "sunlight_absorbed_by_an_opaque_piece_percent": 18, "daylight_through_a_10_nm_film_percent": 30, "width_of_hyperbolic_range_eV": 0.0, "absorption_of_a_small_sphere_in_water_um2_per_um3": {"400 to 700 nm": 18, "700 to 1350 nm": 1.6}, "mean_interband_ε2_from_800_to_2500_nm": 38}, "ground_state": {"method": "r²SCAN", "program": "dft", "energy_above_hull_meV_per_atom": 40, "magnetic_order": "none"}, "notes_on_the_results": {"notes": ["The free electrons' plasma energy is 7.46 eV (7.9 at 3° from a, 7.7 along b and 6.8 nearly perpendicular to the ab plane). The plasmon is given for light polarised in the direction in which the crystal conducts best. That polarisation's ε₁ first rises through zero at 7.51 eV, but with an ε₂ of 2.9 that is too damped to count as a plasmon. With such a loss a zero counts only if its width is under a fifth of its energy, and this one's width is more than that energy. That polarisation has no plasmon up to 22 eV.", "For light polarised in the direction in which the crystal conducts best, the ε₂ of the transitions between bands is already over 1 at 0.3 eV, the lowest energy that is looked at, so no onset is given.", "At 633 nm, depending on the polarisation, the reflectance runs from 75 to 79%, a contrast of 4 points.", "The absorption of a small sphere of it in water has no strong, clear peak between 0.5 and 5 eV, but rises to 108 μm² per μm³ by 5 eV. The sphere's plasmon needs ε₁ near −3.5 and a small ε₂.", "From 7.72 eV to 8 eV, the highest that is looked at, ε₁ is negative for one polarisation and positive for another, and that is the widest of several such stretches. But to count as hyperbolic it has to be larger in size than ε₂ in both, and no such range is 0.05 eV wide. Within that stretch it comes nearest at 7.99 eV, where ε is −0.09 + 3.0i at 3° from c and 0.13 + 2.9i nearly perpendicular to the bc plane."]}, "run_times": {"this_property": ["r²SCAN single point with independent-particle optics (12 atoms, 400 k-points, 158 bands, k·p interpolation between the k-points): 89 s on 16 vCPUs (Intel Xeon)."]}}